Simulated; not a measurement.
{"material": "amorphous Be₂Y₂O₅ on GaN", "family": "amorphous insulators on GaN and silicon carbide", "design": {"channel": "GaN", "host": "Be", "guest": "Y", "share": 0.5, "nitrogen": 0}, "what": "one periodic stack of amorphous Be₂Y₂O₅ and GaN(0001), with two interfaces", "formula": "Be28Ga120Y28H18N120O79", "method": "Quenched from the melt with the learned potential PET-MAD, and partly relaxed in r²SCAN with the channel's inner planes held. The barriers use this stack's line-up, HSE06 edges for the channel, and dielectric-dependent PBE0 edges for the vibrating glass. The channel is two mirrored halves, whose backs are capped with hydrogen and face each other across a gap.", "check_against_measurements": {"summary": "Barriers for holes were compared with 18 photoemission values from three groups, mostly of simple oxides on GaN. A change of insulator within one group's values was 0.63 eV off, against 1.03 eV for predicting no change, but among the metal oxides alone it was hardly better than predicting no change. Barriers for electrons failed the same check (1.6 eV off, no better than no change), and oxynitrides, the interface's own dipole and the other properties are unchecked.", "properties": {"barrier for holes": {"bar": "missed, with an error in a change of 0.63 eV, where 0.5 was allowed and predicting no change gives 1.03", "least_change_taken_as_resolved": "0.65 eV"}}, "failed": {"barrier for electrons": "an error in a change of 1.63 eV, against a bar of 0.50 and 1.60 for predicting no change"}}, "known_limit": "Against 12 measured cases on GaN and SiC, ten of this method's conduction edges were within about 0.8 eV, as often high as low. MgO's was about 3 eV too low, and that of an oxide of Al and Ti 1.5 eV too high. So a change in the barrier for electrons between insulators was no better than predicting none.", "caveats": ["By our own rule, a cell is partly crystallised if its cations' strongest Bragg peak is over half a perfect crystal's. Glassy ones have 0.15 to 0.4 of it, and some lie between.", "The hybrid's gaps of these glasses can miss those of real films by about 2 eV either way. Silica's is 9.9 eV against a measured 8.9 (Afanas'ev and Stesmans, 2000), and MgO's barriers on GaN are 2.3 eV for holes and 0.1 for electrons, against a measured 1.2 and 2.8 (Supardan and colleagues, 2019)."], "quench_ps": 14.1, "partly_crystallised": false, "strongest_bragg_peak_of_the_cations": 0.144, "barriers_ev": {"electrons": 1.743, "holes": 1.682}, "r2scan_gap_at_one_k_point_ev": 2.43, "largest_force_left_ev_angstrom": 0.049, "structure_from_learned_potential": {"lattice_angstrom": [[9.567, 5.524, 0.0], [-9.567, 5.524, 0.0], [0.0, 0.0, 45.943]], "sites_fractional": [["Ga", 0.9956, 0.4959, 0.6088], ["Ga", 0.1648, 0.8346, 0.6111], ["Ga", 0.0051, 0.005, 0.6117], ["Ga", 0.1708, 0.346, 0.6152], ["Ga", 0.3296, 0.6716, 0.6092], ["Ga", 0.3305, 0.1666, 0.6103], ["Ga", 0.5031, 0.4997, 0.6096], ["Ga", 0.6661, 0.8322, 0.6117], ["Ga", 0.4972, 0.0012, 0.6103], ["Ga", 0.6686, 0.3373, 0.6089], ["Ga", 0.8336, 0.6674, 0.6112], ["Ga", 0.8323, 0.1652, 0.6101], ["N", 0.1607, 0.6664, 0.5963], ["N", 0.3307, 0.9997, 0.596], ["N", 0.1672, 0.1766, 0.5983], ["N", 0.3369, 0.5054, 0.5974], ["N", 0.5009, 0.8354, 0.597], ["N", 0.498, 0.3315, 0.5961], ["N", 0.6685, 0.6682, 0.5966], ["N", 0.8343, 0.9988, 0.5976], ["N", 0.666, 0.168, 0.5965], ["N", 0.8344, 0.5034, 0.5959], ["N", 0.9981, 0.8345, 0.5971], ["N", 0.0015, 0.3319, 0.5969], ["Ga", 0.1657, 0.6672, 0.5539], ["Ga", 0.333, 0.9998, 0.5541], ["Ga", 0.1666, 0.1688, 0.5552], ["Ga", 0.3332, 0.4999, 0.5547], ["Ga", 0.5007, 0.8338, 0.5543], ["Ga", 0.4993, 0.3326, 0.5539], ["Ga", 0.6672, 0.6671, 0.5543], ["Ga", 0.8337, 0.9994, 0.5548], ["Ga", 0.6667, 0.1667, 0.5541], ["Ga", 0.8337, 0.5009, 0.5536], ["Ga", 0.9997, 0.8334, 0.5546], ["Ga", 0.0012, 0.3327, 0.5545], ["N", 0.0, 0.5, 0.5402], ["N", 0.1667, 0.8333, 0.5402], ["N", 0.0, 0.0, 0.5402], ["N", 0.1667, 0.3333, 0.5402], ["N", 0.3333, 0.6667, 0.5402], ["N", 0.3333, 0.1667, 0.5402], ["N", 0.5, 0.5, 0.5402], ["N", 0.6667, 0.8333, 0.5402], ["N", 0.5, 0.0, 0.5402], ["N", 0.6667, 0.3333, 0.5402], ["N", 0.8333, 0.6667, 0.5402], ["N", 0.8333, 0.1667, 0.5402], ["Ga", 0.0, 0.5, 0.4976], ["Ga", 0.1667, 0.8333, 0.4976], ["Ga", 0.0, 0.0, 0.4976], ["Ga", 0.1667, 0.3333, 0.4976], ["Ga", 0.3333, 0.6667, 0.4976], ["Ga", 0.3333, 0.1667, 0.4976], ["Ga", 0.5, 0.5, 0.4976], ["Ga", 0.6667, 0.8333, 0.4976], ["Ga", 0.5, 0.0, 0.4976], ["Ga", 0.6667, 0.3333, 0.4976], ["Ga", 0.8333, 0.6667, 0.4976], ["Ga", 0.8333, 0.1667, 0.4976], ["N", 0.1667, 0.6667, 0.4837], ["N", 0.3333, 1.0, 0.4837], ["N", 0.1667, 0.1667, 0.4837], ["N", 0.3333, 0.5, 0.4837], ["N", 0.5, 0.8333, 0.4837], ["N", 0.5, 0.3333, 0.4837], ["N", 0.6667, 0.6667, 0.4837], ["N", 0.8333, 1.0, 0.4837], ["N", 0.6667, 0.1667, 0.4837], ["N", 0.8333, 0.5, 0.4837], ["N", 0.0, 0.8333, 0.4837], ["N", 1.0, 0.3333, 0.4837], ["Ga", 0.1667, 0.6667, 0.4411], ["Ga", 0.3333, 1.0, 0.4411], ["Ga", 0.1667, 0.1667, 0.4411], ["Ga", 0.3333, 0.5, 0.4411], ["Ga", 0.5, 0.8333, 0.4411], ["Ga", 0.5, 0.3333, 0.4411], ["Ga", 0.6667, 0.6667, 0.4411], ["Ga", 0.8333, 1.0, 0.4411], ["Ga", 0.6667, 0.1667, 0.4411], ["Ga", 0.8333, 0.5, 0.4411], ["Ga", 0.0, 0.8333, 0.4411], ["Ga", 1.0, 0.3333, 0.4411], ["N", 0.0, 0.5, 0.4272], ["N", 0.1667, 0.8333, 0.4272], ["N", 0.0, 0.0, 0.4272], ["N", 0.1667, 0.3333, 0.4272], ["N", 0.3333, 0.6667, 0.4272], ["N", 0.3333, 0.1667, 0.4272], ["N", 0.5, 0.5, 0.4272], ["N", 0.6667, 0.8333, 0.4272], ["N", 0.5, 0.0, 0.4272], ["N", 0.6667, 0.3333, 0.4272], ["N", 0.8333, 0.6667, 0.4272], ["N", 0.8333, 0.1667, 0.4272], ["Ga", 0.0, 0.5, 0.3846], ["Ga", 0.1667, 0.8333, 0.3846], ["Ga", 0.0, 0.0, 0.3846], ["Ga", 0.1667, 0.3333, 0.3846], ["Ga", 0.3333, 0.6667, 0.3846], ["Ga", 0.3333, 0.1667, 0.3846], ["Ga", 0.5, 0.5, 0.3846], ["Ga", 0.6667, 0.8333, 0.3846], ["Ga", 0.5, 0.0, 0.3846], ["Ga", 0.6667, 0.3333, 0.3846], ["Ga", 0.8333, 0.6667, 0.3846], ["Ga", 0.8333, 0.1667, 0.3846], ["N", 0.1667, 0.6667, 0.3706], ["N", 0.3333, 1.0, 0.3706], ["N", 0.1667, 0.1667, 0.3706], ["N", 0.3333, 0.5, 0.3706], ["N", 0.5, 0.8333, 0.3706], ["N", 0.5, 0.3333, 0.3706], ["N", 0.6667, 0.6667, 0.3706], ["N", 0.8333, 1.0, 0.3706], ["N", 0.6667, 0.1667, 0.3706], ["N", 0.8333, 0.5, 0.3706], ["N", 0.0, 0.8333, 0.3706], ["N", 1.0, 0.3333, 0.3706], ["H", 0.3333, 1.0, 0.3484], ["H", 0.1667, 0.1667, 0.3484], ["H", 0.3333, 0.5, 0.3484], ["H", 0.5, 0.8333, 0.3484], ["H", 0.6667, 0.6667, 0.3484], ["H", 0.6667, 0.1667, 0.3484], ["H", 0.8333, 0.5, 0.3484], ["H", 0.0, 0.8333, 0.3484], ["H", 1.0, 0.3333, 0.3484], ["Ga", 0.994, 0.494, 0.9962], ["Ga", 0.169, 0.8351, 0.9972], ["Ga", 0.0057, 0.0018, 0.0031], ["Ga", 0.169, 0.3337, 0.002], ["Ga", 0.3319, 0.6631, 0.9984], ["Ga", 0.3329, 0.1673, 0.0006], ["Ga", 0.4992, 0.4995, 0.0037], ["Ga", 0.6751, 0.8338, 0.9991], ["Ga", 0.5052, 0.004, 0.9981], ["Ga", 0.6633, 0.3371, 0.0012], ["Ga", 0.8441, 0.674, 0.9992], ["Ga", 0.835, 0.1651, 0.0013], ["N", 0.1636, 0.6646, 0.0111], ["N", 0.3355, 0.9992, 0.0125], ["N", 0.1701, 0.1679, 0.0161], ["N", 0.3335, 0.5031, 0.0152], ["N", 0.5032, 0.8334, 0.0117], ["N", 0.497, 0.3308, 0.0159], ["N", 0.6725, 0.6675, 0.0139], ["N", 0.8362, 0.9994, 0.0148], ["N", 0.668, 0.1698, 0.0137], ["N", 0.8347, 0.5022, 0.013], ["N", 0.0073, 0.8352, 0.0148], ["N", 0.0005, 0.3349, 0.0137], ["Ga", 0.1656, 0.6663, 0.0549], ["Ga", 0.3334, 0.9994, 0.0557], ["Ga", 0.1677, 0.167, 0.0575], ["Ga", 0.333, 0.5009, 0.0571], ["Ga", 0.5003, 0.8331, 0.0553], ["Ga", 0.4994, 0.3323, 0.0575], ["Ga", 0.6685, 0.6675, 0.0565], ["Ga", 0.8333, 0.9996, 0.057], ["Ga", 0.6663, 0.1667, 0.0563], ["Ga", 0.8342, 0.5005, 0.0559], ["Ga", 0.0013, 0.833, 0.0568], ["Ga", 0.0001, 0.3344, 0.0562], ["N", 0.0, 0.5, 0.0705], ["N", 0.1667, 0.8333, 0.0705], ["N", 0.0, 0.0, 0.0705], ["N", 0.1667, 0.3333, 0.0705], ["N", 0.3333, 0.6667, 0.0705], ["N", 0.3333, 0.1667, 0.0705], ["N", 0.5, 0.5, 0.0705], ["N", 0.6667, 0.8333, 0.0705], ["N", 0.5, 0.0, 0.0705], ["N", 0.6667, 0.3333, 0.0705], ["N", 0.8333, 0.6667, 0.0705], ["N", 0.8333, 0.1667, 0.0705], ["Ga", 0.0, 0.5, 0.1131], ["Ga", 0.1667, 0.8333, 0.1131], ["Ga", 0.0, 0.0, 0.1131], ["Ga", 0.1667, 0.3333, 0.1131], ["Ga", 0.3333, 0.6667, 0.1131], ["Ga", 0.3333, 0.1667, 0.1131], ["Ga", 0.5, 0.5, 0.1131], ["Ga", 0.6667, 0.8333, 0.1131], ["Ga", 0.5, 0.0, 0.1131], ["Ga", 0.6667, 0.3333, 0.1131], ["Ga", 0.8333, 0.6667, 0.1131], ["Ga", 0.8333, 0.1667, 0.1131], ["N", 0.1667, 0.6667, 0.127], ["N", 0.3333, 1.0, 0.127], ["N", 0.1667, 0.1667, 0.127], ["N", 0.3333, 0.5, 0.127], ["N", 0.5, 0.8333, 0.127], ["N", 0.5, 0.3333, 0.127], ["N", 0.6667, 0.6667, 0.127], ["N", 0.8333, 1.0, 0.127], ["N", 0.6667, 0.1667, 0.127], ["N", 0.8333, 0.5, 0.127], ["N", 0.0, 0.8333, 0.127], ["N", 1.0, 0.3333, 0.127], ["Ga", 0.1667, 0.6667, 0.1696], ["Ga", 0.3333, 1.0, 0.1696], ["Ga", 0.1667, 0.1667, 0.1696], ["Ga", 0.3333, 0.5, 0.1696], ["Ga", 0.5, 0.8333, 0.1696], ["Ga", 0.5, 0.3333, 0.1696], ["Ga", 0.6667, 0.6667, 0.1696], ["Ga", 0.8333, 1.0, 0.1696], ["Ga", 0.6667, 0.1667, 0.1696], ["Ga", 0.8333, 0.5, 0.1696], ["Ga", 0.0, 0.8333, 0.1696], ["Ga", 1.0, 0.3333, 0.1696], ["N", 0.0, 0.5, 0.1835], ["N", 0.1667, 0.8333, 0.1835], ["N", 0.0, 0.0, 0.1835], ["N", 0.1667, 0.3333, 0.1835], ["N", 0.3333, 0.6667, 0.1835], ["N", 0.3333, 0.1667, 0.1835], ["N", 0.5, 0.5, 0.1835], ["N", 0.6667, 0.8333, 0.1835], ["N", 0.5, 0.0, 0.1835], ["N", 0.6667, 0.3333, 0.1835], ["N", 0.8333, 0.6667, 0.1835], ["N", 0.8333, 0.1667, 0.1835], ["Ga", 0.0, 0.5, 0.2261], ["Ga", 0.1667, 0.8333, 0.2261], ["Ga", 0.0, 0.0, 0.2261], ["Ga", 0.1667, 0.3333, 0.2261], ["Ga", 0.3333, 0.6667, 0.2261], ["Ga", 0.3333, 0.1667, 0.2261], ["Ga", 0.5, 0.5, 0.2261], ["Ga", 0.6667, 0.8333, 0.2261], ["Ga", 0.5, 0.0, 0.2261], ["Ga", 0.6667, 0.3333, 0.2261], ["Ga", 0.8333, 0.6667, 0.2261], ["Ga", 0.8333, 0.1667, 0.2261], ["N", 0.1667, 0.6667, 0.2401], ["N", 0.3333, 1.0, 0.2401], ["N", 0.1667, 0.1667, 0.2401], ["N", 0.3333, 0.5, 0.2401], ["N", 0.5, 0.8333, 0.2401], ["N", 0.5, 0.3333, 0.2401], ["N", 0.6667, 0.6667, 0.2401], ["N", 0.8333, 1.0, 0.2401], ["N", 0.6667, 0.1667, 0.2401], ["N", 0.8333, 0.5, 0.2401], ["N", 0.0, 0.8333, 0.2401], ["N", 1.0, 0.3333, 0.2401], ["H", 0.3333, 1.0, 0.2623], ["H", 0.1667, 0.1667, 0.2623], ["H", 0.3333, 0.5, 0.2623], ["H", 0.5, 0.8333, 0.2623], ["H", 0.6667, 0.6667, 0.2623], ["H", 0.6667, 0.1667, 0.2623], ["H", 0.8333, 0.5, 0.2623], ["H", 0.0, 0.8333, 0.2623], ["H", 1.0, 0.3333, 0.2623], ["O", 0.2972, 0.6742, 0.6491], ["O", 0.343, 0.4688, 0.7131], ["O", 0.5344, 0.8967, 0.8514], ["O", 0.8361, 0.3176, 0.695], ["Y", 0.3111, 0.8386, 0.6824], ["O", 0.1652, 0.8521, 0.651], ["Be", 0.5762, 0.9038, 0.819], ["O", 0.6331, 0.0468, 0.805], ["O", 0.5507, 0.502, 0.7447], ["O", 0.0066, 0.8995, 0.9136], ["O", 0.7514, 0.6184, 0.8908], ["Y", 0.3309, 0.4397, 0.929], ["O", 0.5192, 0.056, 0.7042], ["O", 0.5215, 0.6472, 0.9139], ["O", 0.5882, 0.2731, 0.8203], ["O", 0.7353, 0.8056, 0.7582], ["O", 0.1821, 0.7153, 0.8197], ["Y", 0.1455, 0.6357, 0.9288], ["Y", 0.6164, 0.7417, 0.8719], ["Y", 0.7827, 0.7727, 0.8049], ["O", 0.1032, 0.2712, 0.797], ["Be", 0.1479, 0.5284, 0.6616], ["O", 0.9016, 0.2124, 0.8416], ["O", 0.1957, 0.4142, 0.6539], ["O", 0.1565, 0.1942, 0.7217], ["O", 0.8204, 0.5277, 0.8418], ["O", 0.4945, 0.477, 0.9644], ["O", 0.1155, 0.1726, 0.9188], ["O", 0.5082, 0.0076, 0.9575], ["Y", 0.7664, 0.2764, 0.9366], ["Be", 0.5726, 0.7798, 0.7702], ["O", 0.3039, 0.3693, 0.8765], ["Be", 0.9757, 0.9707, 0.8415], ["O", 0.6911, 0.9312, 0.9004], ["Y", 0.6567, 0.992, 0.6804], ["Be", 0.6755, 0.0579, 0.7716], ["O", 0.3471, 0.8312, 0.9081], ["Be", 0.1999, 0.0724, 0.8554], ["Y", 0.6769, 0.6089, 0.9359], ["O", 0.6852, 0.5328, 0.7917], ["Be", 0.1614, 0.1673, 0.9519], ["Be", 0.5736, 0.1503, 0.7991], ["O", 0.4128, 0.3375, 0.7905], ["O", 0.2154, 0.0034, 0.6978], ["Be", 0.5436, 0.4486, 0.7766], ["O", 0.1799, 0.3104, 0.9635], ["Y", 0.3554, 0.0179, 0.9282], ["O", 0.6967, 0.8321, 0.9587], ["Be", 0.5358, 0.4091, 0.7175], ["O", 0.5863, 0.7831, 0.8047], ["Y", 0.4156, 0.5887, 0.6726], ["O", 0.334, 0.1817, 0.959], ["Be", 0.4394, 0.5491, 0.7387], ["O", 0.4926, 0.003, 0.6504], ["Y", 0.3029, 0.7479, 0.861], ["O", 0.8154, 0.6471, 0.6527], ["Be", 0.2828, 0.5026, 0.8737], ["Y", 0.1664, 0.8823, 0.7982], ["O", 0.3167, 0.1937, 0.8365], ["O", 0.4044, 0.6212, 0.8562], ["Y", 0.8093, 0.6453, 0.7475], ["O", 0.4271, 0.6632, 0.7542], ["Be", 0.8822, 0.3063, 0.6642], ["O", 0.8212, 0.1642, 0.6501], ["Be", 0.4192, 0.2142, 0.8094], ["O", 0.1621, 0.9836, 0.7526], ["Y", 0.0573, 0.2758, 0.8798], ["Be", 0.2621, 0.1568, 0.7103], ["O", 0.6412, 0.1882, 0.7635], ["O", 0.2064, 0.506, 0.9029], ["O", 0.1011, 0.9204, 0.8401], ["Y", 0.909, 0.55, 0.6862], ["Y", 0.8456, 0.3032, 0.7417], ["O", 0.921, 0.5322, 0.735], ["Be", 0.4897, 0.3311, 0.9515], ["O", 0.3242, 0.6482, 0.9578], ["O", 0.6355, 0.3417, 0.9611], ["O", 0.0842, 0.6572, 0.8824], ["O", 0.1583, 0.4558, 0.8478], ["Be", 0.1995, 0.347, 0.7227], ["O", 0.8791, 0.7155, 0.9594], ["Be", 0.6627, 0.5033, 0.6611], ["Y", 0.0051, 0.5029, 0.8289], ["Y", 0.6971, 0.1002, 0.8695], ["O", 0.6783, 0.3695, 0.6487], ["O", 0.4259, 0.2481, 0.7153], ["O", 0.9849, 0.4633, 0.6497], ["Y", 0.97, 0.7632, 0.876], ["O", 0.6677, 0.8269, 0.6522], ["Y", 0.5144, 0.8244, 0.9354], ["Be", 0.4502, 0.8005, 0.7334], ["O", 0.161, 0.8452, 0.9553], ["Be", 0.1059, 0.9112, 0.7222], ["O", 0.7959, 0.9553, 0.7083], ["O", 0.6652, 0.4842, 0.697], ["Be", 0.1782, 0.0006, 0.6611], ["O", 0.8304, 0.8298, 0.8506], ["O", 0.9528, 0.7597, 0.7826], ["O", 0.5842, 0.1765, 0.8975], ["Be", 0.1142, 0.0555, 0.8991], ["O", 0.9485, 0.0175, 0.8099], ["O", 0.0583, 0.0822, 0.8664], ["Y", 0.8599, 0.8495, 0.6768], ["O", 0.4717, 0.7815, 0.6992], ["O", 0.0316, 0.997, 0.6518], ["O", 0.8204, 0.1467, 0.9616], ["Be", 0.7442, 0.9394, 0.7406], ["Be", 0.9693, 0.1676, 0.8176], ["O", 0.3958, 0.0703, 0.7931], ["O", 0.3183, 0.1428, 0.6502], ["Be", 0.0181, 0.8607, 0.948], ["Y", 0.3339, 0.4071, 0.8278], ["O", 0.3087, 0.8239, 0.7364], ["Y", 0.147, 0.6028, 0.742], ["O", 0.0059, 0.449, 0.7833], ["O", 0.1037, 0.3764, 0.7435], ["O", 0.5256, 0.5005, 0.6498], ["Y", 0.8736, 0.0277, 0.9319], ["O", 0.4938, 0.3718, 0.9183], ["O", 0.866, 0.2103, 0.9036], ["O", 0.9622, 0.7846, 0.7119], ["O", 0.8352, 0.1005, 0.7584], ["O", 0.1388, 0.6015, 0.694], ["Be", 0.7167, 0.5398, 0.8622], ["Be", 0.6691, 0.4417, 0.8211], ["Y", 0.0371, 0.0973, 0.7625], ["Y", 0.4184, 0.0633, 0.7444], ["O", 0.2636, 0.0704, 0.8885], ["O", 0.5871, 0.9172, 0.7517], ["O", 0.0362, 0.0111, 0.9633], ["Y", 0.464, 0.2772, 0.8763], ["Be", 0.0803, 0.3684, 0.7774], ["O", 0.9649, 0.4726, 0.9555], ["Y", 0.511, 0.2013, 0.6735], ["O", 0.5738, 0.48, 0.8469]]}, "structure_after_r2scan": {"lattice_angstrom": [[9.567, 5.524, 0.0], [-9.567, 5.524, 0.0], [0.0, 0.0, 45.943]], "sites_fractional": [["Ga", 0.9955, 0.4948, 0.6089], ["Ga", 0.1648, 0.8337, 0.611], ["Ga", 0.005, 0.0041, 0.6116], ["Ga", 0.1707, 0.3448, 0.6151], ["Ga", 0.3294, 0.6709, 0.6092], ["Ga", 0.3301, 0.1654, 0.6102], ["Ga", 0.5034, 0.4992, 0.6098], ["Ga", 0.6664, 0.8314, 0.6117], ["Ga", 0.4973, 0.0002, 0.6103], ["Ga", 0.6688, 0.337, 0.6092], ["Ga", 0.8339, 0.6666, 0.6112], ["Ga", 0.8323, 0.1644, 0.6102], ["N", 0.1605, 0.6654, 0.5963], ["N", 0.3309, 0.9989, 0.5959], ["N", 0.1672, 0.1757, 0.5983], ["N", 0.3371, 0.5048, 0.5975], ["N", 0.5011, 0.8345, 0.597], ["N", 0.4982, 0.3309, 0.5962], ["N", 0.6689, 0.6675, 0.5966], ["N", 0.8344, 0.9982, 0.5976], ["N", 0.6663, 0.1678, 0.5966], ["N", 0.8346, 0.5027, 0.596], ["N", 0.9983, 0.8339, 0.597], ["N", 0.0014, 0.3312, 0.5969], ["Ga", 0.1656, 0.667, 0.5539], ["Ga", 0.333, 0.9998, 0.554], ["Ga", 0.1665, 0.1687, 0.5552], ["Ga", 0.3333, 0.4998, 0.5547], ["Ga", 0.5007, 0.8337, 0.5544], ["Ga", 0.4993, 0.3326, 0.554], ["Ga", 0.6674, 0.6672, 0.5543], ["Ga", 0.8337, 0.9994, 0.5548], ["Ga", 0.6665, 0.1667, 0.5542], ["Ga", 0.8337, 0.501, 0.5537], ["Ga", 0.9996, 0.8333, 0.5546], ["Ga", 0.001, 0.3326, 0.5545], ["N", 0.0, 0.5, 0.5402], ["N", 0.1667, 0.8333, 0.5402], ["N", 0.0, 0.0, 0.5402], ["N", 0.1667, 0.3333, 0.5402], ["N", 0.3333, 0.6667, 0.5402], ["N", 0.3333, 0.1667, 0.5402], ["N", 0.5, 0.5, 0.5402], ["N", 0.6667, 0.8333, 0.5402], ["N", 0.5, 0.0, 0.5402], ["N", 0.6667, 0.3333, 0.5402], ["N", 0.8333, 0.6667, 0.5402], ["N", 0.8333, 0.1667, 0.5402], ["Ga", 0.0, 0.5, 0.4976], ["Ga", 0.1667, 0.8333, 0.4976], ["Ga", 0.0, 0.0, 0.4976], ["Ga", 0.1667, 0.3333, 0.4976], ["Ga", 0.3333, 0.6667, 0.4976], ["Ga", 0.3333, 0.1667, 0.4976], ["Ga", 0.5, 0.5, 0.4976], ["Ga", 0.6667, 0.8333, 0.4976], ["Ga", 0.5, 0.0, 0.4976], ["Ga", 0.6667, 0.3333, 0.4976], ["Ga", 0.8333, 0.6667, 0.4976], ["Ga", 0.8333, 0.1667, 0.4976], ["N", 0.1667, 0.6667, 0.4837], ["N", 0.3333, 1.0, 0.4837], ["N", 0.1667, 0.1667, 0.4837], ["N", 0.3333, 0.5, 0.4837], ["N", 0.5, 0.8333, 0.4837], ["N", 0.5, 0.3333, 0.4837], ["N", 0.6667, 0.6667, 0.4837], ["N", 0.8333, 1.0, 0.4837], ["N", 0.6667, 0.1667, 0.4837], ["N", 0.8333, 0.5, 0.4837], ["N", 0.0, 0.8333, 0.4837], ["N", 1.0, 0.3333, 0.4837], ["Ga", 0.1667, 0.6667, 0.4411], ["Ga", 0.3333, 1.0, 0.4411], ["Ga", 0.1667, 0.1667, 0.4411], ["Ga", 0.3333, 0.5, 0.4411], ["Ga", 0.5, 0.8333, 0.4411], ["Ga", 0.5, 0.3333, 0.4411], ["Ga", 0.6667, 0.6667, 0.4411], ["Ga", 0.8333, 1.0, 0.4411], ["Ga", 0.6667, 0.1667, 0.4411], ["Ga", 0.8333, 0.5, 0.4411], ["Ga", 0.0, 0.8333, 0.4411], ["Ga", 1.0, 0.3333, 0.4411], ["N", 0.0, 0.5, 0.4272], ["N", 0.1667, 0.8333, 0.4272], ["N", 0.0, 0.0, 0.4272], ["N", 0.1667, 0.3333, 0.4272], ["N", 0.3333, 0.6667, 0.4272], ["N", 0.3333, 0.1667, 0.4272], ["N", 0.5, 0.5, 0.4272], ["N", 0.6667, 0.8333, 0.4272], ["N", 0.5, 0.0, 0.4272], ["N", 0.6667, 0.3333, 0.4272], ["N", 0.8333, 0.6667, 0.4272], ["N", 0.8333, 0.1667, 0.4272], ["Ga", 0.0, 0.5, 0.3846], ["Ga", 0.1667, 0.8333, 0.3846], ["Ga", 0.0, 0.0, 0.3846], ["Ga", 0.1667, 0.3333, 0.3846], ["Ga", 0.3333, 0.6667, 0.3846], ["Ga", 0.3333, 0.1667, 0.3846], ["Ga", 0.5, 0.5, 0.3846], ["Ga", 0.6667, 0.8333, 0.3846], ["Ga", 0.5, 0.0, 0.3846], ["Ga", 0.6667, 0.3333, 0.3846], ["Ga", 0.8333, 0.6667, 0.3846], ["Ga", 0.8333, 0.1667, 0.3846], ["N", 0.1667, 0.6667, 0.3706], ["N", 0.3333, 1.0, 0.3706], ["N", 0.1667, 0.1667, 0.3706], ["N", 0.3333, 0.5, 0.3706], ["N", 0.5, 0.8333, 0.3706], ["N", 0.5, 0.3333, 0.3706], ["N", 0.6667, 0.6667, 0.3706], ["N", 0.8333, 1.0, 0.3706], ["N", 0.6667, 0.1667, 0.3706], ["N", 0.8333, 0.5, 0.3706], ["N", 0.0, 0.8333, 0.3706], ["N", 1.0, 0.3333, 0.3706], ["H", 0.3333, 1.0, 0.3484], ["H", 0.1667, 0.1667, 0.3484], ["H", 0.3333, 0.5, 0.3484], ["H", 0.5, 0.8333, 0.3484], ["H", 0.6667, 0.6667, 0.3484], ["H", 0.6667, 0.1667, 0.3484], ["H", 0.8333, 0.5, 0.3484], ["H", 0.0, 0.8333, 0.3484], ["H", 1.0, 0.3333, 0.3484], ["Ga", 0.9932, 0.494, 0.9962], ["Ga", 0.1674, 0.8342, 0.9975], ["Ga", 0.004, 0.0007, 0.0032], ["Ga", 0.1673, 0.3323, 0.0016], ["Ga", 0.33, 0.6619, 0.9982], ["Ga", 0.3314, 0.1662, 0.0008], ["Ga", 0.4975, 0.4979, 0.0034], ["Ga", 0.6729, 0.8323, 0.9991], ["Ga", 0.5027, 0.0015, 0.9984], ["Ga", 0.6613, 0.3344, 0.001], ["Ga", 0.8421, 0.6725, 0.9992], ["Ga", 0.8328, 0.1641, 0.0011], ["N", 0.1625, 0.6639, 0.0112], ["N", 0.3339, 0.9984, 0.0127], ["N", 0.1687, 0.1669, 0.0161], ["N", 0.3321, 0.5017, 0.0149], ["N", 0.5014, 0.8314, 0.0119], ["N", 0.496, 0.3299, 0.0158], ["N", 0.6708, 0.666, 0.0137], ["N", 0.8346, 0.9986, 0.0146], ["N", 0.6661, 0.1679, 0.0138], ["N", 0.8329, 0.5005, 0.0128], ["N", 0.0055, 0.834, 0.0148], ["N", 0.9991, 0.334, 0.0134], ["Ga", 0.1656, 0.6661, 0.055], ["Ga", 0.3331, 0.9993, 0.0557], ["Ga", 0.1676, 0.1671, 0.0575], ["Ga", 0.3328, 0.5007, 0.0569], ["Ga", 0.5001, 0.8329, 0.0553], ["Ga", 0.4993, 0.3323, 0.0574], ["Ga", 0.6682, 0.6673, 0.0563], ["Ga", 0.8331, 0.9997, 0.0569], ["Ga", 0.666, 0.1666, 0.0563], ["Ga", 0.8339, 0.5004, 0.0557], ["Ga", 0.0011, 0.8329, 0.0568], ["Ga", 0.9999, 0.3343, 0.0561], ["N", 0.0, 0.5, 0.0705], ["N", 0.1667, 0.8333, 0.0705], ["N", 0.0, 0.0, 0.0705], ["N", 0.1667, 0.3333, 0.0705], ["N", 0.3333, 0.6667, 0.0705], ["N", 0.3333, 0.1667, 0.0705], ["N", 0.5, 0.5, 0.0705], ["N", 0.6667, 0.8333, 0.0705], ["N", 0.5, 0.0, 0.0705], ["N", 0.6667, 0.3333, 0.0705], ["N", 0.8333, 0.6667, 0.0705], ["N", 0.8333, 0.1667, 0.0705], ["Ga", 0.0, 0.5, 0.1131], ["Ga", 0.1667, 0.8333, 0.1131], ["Ga", 0.0, 0.0, 0.1131], ["Ga", 0.1667, 0.3333, 0.1131], ["Ga", 0.3333, 0.6667, 0.1131], ["Ga", 0.3333, 0.1667, 0.1131], ["Ga", 0.5, 0.5, 0.1131], ["Ga", 0.6667, 0.8333, 0.1131], ["Ga", 0.5, 0.0, 0.1131], ["Ga", 0.6667, 0.3333, 0.1131], ["Ga", 0.8333, 0.6667, 0.1131], ["Ga", 0.8333, 0.1667, 0.1131], ["N", 0.1667, 0.6667, 0.127], ["N", 0.3333, 1.0, 0.127], ["N", 0.1667, 0.1667, 0.127], ["N", 0.3333, 0.5, 0.127], ["N", 0.5, 0.8333, 0.127], ["N", 0.5, 0.3333, 0.127], ["N", 0.6667, 0.6667, 0.127], ["N", 0.8333, 1.0, 0.127], ["N", 0.6667, 0.1667, 0.127], ["N", 0.8333, 0.5, 0.127], ["N", 0.0, 0.8333, 0.127], ["N", 1.0, 0.3333, 0.127], ["Ga", 0.1667, 0.6667, 0.1696], ["Ga", 0.3333, 1.0, 0.1696], ["Ga", 0.1667, 0.1667, 0.1696], ["Ga", 0.3333, 0.5, 0.1696], ["Ga", 0.5, 0.8333, 0.1696], ["Ga", 0.5, 0.3333, 0.1696], ["Ga", 0.6667, 0.6667, 0.1696], ["Ga", 0.8333, 1.0, 0.1696], ["Ga", 0.6667, 0.1667, 0.1696], ["Ga", 0.8333, 0.5, 0.1696], ["Ga", 0.0, 0.8333, 0.1696], ["Ga", 1.0, 0.3333, 0.1696], ["N", 0.0, 0.5, 0.1835], ["N", 0.1667, 0.8333, 0.1835], ["N", 0.0, 0.0, 0.1835], ["N", 0.1667, 0.3333, 0.1835], ["N", 0.3333, 0.6667, 0.1835], ["N", 0.3333, 0.1667, 0.1835], ["N", 0.5, 0.5, 0.1835], ["N", 0.6667, 0.8333, 0.1835], ["N", 0.5, 0.0, 0.1835], ["N", 0.6667, 0.3333, 0.1835], ["N", 0.8333, 0.6667, 0.1835], ["N", 0.8333, 0.1667, 0.1835], ["Ga", 0.0, 0.5, 0.2261], ["Ga", 0.1667, 0.8333, 0.2261], ["Ga", 0.0, 0.0, 0.2261], ["Ga", 0.1667, 0.3333, 0.2261], ["Ga", 0.3333, 0.6667, 0.2261], ["Ga", 0.3333, 0.1667, 0.2261], ["Ga", 0.5, 0.5, 0.2261], ["Ga", 0.6667, 0.8333, 0.2261], ["Ga", 0.5, 0.0, 0.2261], ["Ga", 0.6667, 0.3333, 0.2261], ["Ga", 0.8333, 0.6667, 0.2261], ["Ga", 0.8333, 0.1667, 0.2261], ["N", 0.1667, 0.6667, 0.2401], ["N", 0.3333, 1.0, 0.2401], ["N", 0.1667, 0.1667, 0.2401], ["N", 0.3333, 0.5, 0.2401], ["N", 0.5, 0.8333, 0.2401], ["N", 0.5, 0.3333, 0.2401], ["N", 0.6667, 0.6667, 0.2401], ["N", 0.8333, 1.0, 0.2401], ["N", 0.6667, 0.1667, 0.2401], ["N", 0.8333, 0.5, 0.2401], ["N", 0.0, 0.8333, 0.2401], ["N", 1.0, 0.3333, 0.2401], ["H", 0.3333, 1.0, 0.2623], ["H", 0.1667, 0.1667, 0.2623], ["H", 0.3333, 0.5, 0.2623], ["H", 0.5, 0.8333, 0.2623], ["H", 0.6667, 0.6667, 0.2623], ["H", 0.6667, 0.1667, 0.2623], ["H", 0.8333, 0.5, 0.2623], ["H", 0.0, 0.8333, 0.2623], ["H", 1.0, 0.3333, 0.2623], ["O", 0.296, 0.6722, 0.649], ["O", 0.3368, 0.4683, 0.7132], ["O", 0.5386, 0.8976, 0.8511], ["O", 0.8362, 0.3138, 0.6953], ["Y", 0.3107, 0.8361, 0.6823], ["O", 0.1655, 0.8505, 0.6508], ["Be", 0.578, 0.9036, 0.8185], ["O", 0.6268, 0.0434, 0.8039], ["O", 0.5449, 0.4977, 0.7442], ["O", 0.0065, 0.8947, 0.9139], ["O", 0.7486, 0.6131, 0.8911], ["Y", 0.326, 0.4342, 0.9279], ["O", 0.5162, 0.0521, 0.704], ["O", 0.5159, 0.6431, 0.9133], ["O", 0.5839, 0.2715, 0.8195], ["O", 0.7331, 0.8001, 0.7581], ["O", 0.1907, 0.7224, 0.8183], ["Y", 0.1453, 0.6333, 0.9279], ["Y", 0.6082, 0.7372, 0.8709], ["Y", 0.7823, 0.766, 0.8045], ["O", 0.0959, 0.2639, 0.7971], ["Be", 0.1466, 0.526, 0.6617], ["O", 0.8933, 0.1848, 0.8422], ["O", 0.1944, 0.4119, 0.6538], ["O", 0.1539, 0.1924, 0.7198], ["O", 0.8165, 0.5268, 0.8413], ["O", 0.4925, 0.4738, 0.9641], ["O", 0.1157, 0.1677, 0.9185], ["O", 0.499, 0.9978, 0.9581], ["Y", 0.7717, 0.2821, 0.9359], ["Be", 0.572, 0.7761, 0.7703], ["O", 0.3009, 0.3698, 0.8761], ["Be", 0.9751, 0.9628, 0.8411], ["O", 0.6883, 0.9255, 0.9006], ["Y", 0.6568, 0.9903, 0.6807], ["Be", 0.6714, 0.0547, 0.7708], ["O", 0.3441, 0.8304, 0.908], ["Be", 0.1989, 0.0656, 0.8554], ["Y", 0.6726, 0.6086, 0.9357], ["O", 0.6803, 0.5275, 0.791], ["Be", 0.1588, 0.1641, 0.9518], ["Be", 0.5692, 0.1483, 0.7981], ["O", 0.4066, 0.3363, 0.7905], ["O", 0.2136, 0.0013, 0.6976], ["Be", 0.5379, 0.4452, 0.7762], ["O", 0.1762, 0.307, 0.9631], ["Y", 0.3515, 0.0159, 0.9292], ["O", 0.6927, 0.8298, 0.9587], ["Be", 0.534, 0.4077, 0.717], ["O", 0.5872, 0.7811, 0.8048], ["Y", 0.4127, 0.586, 0.6726], ["O", 0.331, 0.1791, 0.9593], ["Be", 0.4341, 0.5457, 0.7388], ["O", 0.4927, 0.0008, 0.6503], ["Y", 0.3084, 0.7661, 0.8602], ["O", 0.8157, 0.6456, 0.6526], ["Be", 0.2685, 0.5006, 0.8731], ["Y", 0.1636, 0.8841, 0.7973], ["O", 0.3134, 0.1889, 0.8363], ["O", 0.3911, 0.6245, 0.857], ["Y", 0.8065, 0.6399, 0.7471], ["O", 0.4241, 0.6608, 0.7545], ["Be", 0.8836, 0.3042, 0.6645], ["O", 0.8209, 0.1623, 0.6502], ["Be", 0.4162, 0.2134, 0.809], ["O", 0.1556, 0.9818, 0.7521], ["Y", 0.0536, 0.2653, 0.879], ["Be", 0.2605, 0.1565, 0.7087], ["O", 0.6367, 0.1848, 0.7624], ["O", 0.1922, 0.4934, 0.9031], ["O", 0.1006, 0.9127, 0.8402], ["Y", 0.9082, 0.5476, 0.6862], ["Y", 0.8442, 0.302, 0.7421], ["O", 0.9214, 0.5292, 0.7348], ["Be", 0.487, 0.3281, 0.9514], ["O", 0.3204, 0.6467, 0.9575], ["O", 0.6311, 0.3334, 0.9609], ["O", 0.0845, 0.6557, 0.8799], ["O", 0.1468, 0.4429, 0.8468], ["Be", 0.1942, 0.3442, 0.7219], ["O", 0.875, 0.7134, 0.9594], ["Be", 0.6628, 0.5029, 0.6612], ["Y", 0.0129, 0.5185, 0.8289], ["Y", 0.6987, 0.0975, 0.8701], ["O", 0.6775, 0.3686, 0.649], ["O", 0.4242, 0.2474, 0.7142], ["O", 0.9841, 0.4611, 0.6498], ["Y", 0.9656, 0.7596, 0.8763], ["O", 0.6686, 0.827, 0.6523], ["Y", 0.5109, 0.8213, 0.9351], ["Be", 0.4486, 0.7981, 0.7335], ["O", 0.1586, 0.8442, 0.9557], ["Be", 0.1023, 0.9089, 0.7218], ["O", 0.7951, 0.9514, 0.7086], ["O", 0.6664, 0.4864, 0.6974], ["Be", 0.1773, 0.9979, 0.6609], ["O", 0.8275, 0.8238, 0.8503], ["O", 0.9505, 0.7478, 0.7825], ["O", 0.5886, 0.181, 0.8969], ["Be", 0.1134, 0.0497, 0.8991], ["O", 0.953, 0.0077, 0.8088], ["O", 0.0578, 0.0724, 0.8665], ["Y", 0.8592, 0.8473, 0.6768], ["O", 0.4705, 0.7785, 0.6993], ["O", 0.031, 0.9945, 0.6516], ["O", 0.8155, 0.1458, 0.9614], ["Be", 0.7423, 0.9345, 0.7408], ["Be", 0.9649, 0.154, 0.817], ["O", 0.3924, 0.0707, 0.7922], ["O", 0.317, 0.1403, 0.6501], ["Be", 0.0155, 0.8577, 0.9482], ["Y", 0.326, 0.4018, 0.8281], ["O", 0.3078, 0.8221, 0.7365], ["Y", 0.1486, 0.5994, 0.742], ["O", 0.0097, 0.4522, 0.7837], ["O", 0.0992, 0.3687, 0.7441], ["O", 0.5257, 0.5004, 0.65], ["Y", 0.8702, 0.0256, 0.9322], ["O", 0.4885, 0.3659, 0.9183], ["O", 0.8662, 0.2051, 0.904], ["O", 0.9604, 0.7806, 0.7116], ["O", 0.8317, 0.0973, 0.7584], ["O", 0.1394, 0.5982, 0.6939], ["Be", 0.7132, 0.5392, 0.8618], ["Be", 0.6656, 0.4392, 0.8205], ["Y", 0.0362, 0.1, 0.7611], ["Y", 0.4138, 0.0606, 0.7435], ["O", 0.2644, 0.0654, 0.8883], ["O", 0.5864, 0.913, 0.7513], ["O", 0.0326, 0.0089, 0.9633], ["Y", 0.4624, 0.2751, 0.8763], ["Be", 0.0772, 0.3655, 0.7781], ["O", 0.9662, 0.4747, 0.9555], ["Y", 0.5098, 0.1976, 0.6731], ["O", 0.5705, 0.4805, 0.8466]]}, "definitions": "The barrier for holes is the channel's valence edge less the insulator's, and that for electrons is the insulator's conduction edge less the channel's. By our own rule, the glass's valence edge passes over one filled level for every 20 anions, which in oxides usually puts it 0.2 to 0.7 eV under the highest, and with nitrogen can put it further. Its conduction edge passes over up to as many empty levels that are spread over fewer than ten atoms.", "run_times": ["r²SCAN and HSE06 on the channel's crystal (4 atoms): 11 s on 16 vCPUs (Intel Xeon).", "melt, quench and vibrations of the glass with PET-MAD, 6 runs (117 atoms): 1,626 to 2,444 s each on 4 vCPUs (AMD EPYC).", "r²SCAN relaxation of the glass in the DFT code, 6 runs (117 atoms): 111 to 686 s each on 16 vCPUs (AMD EPYC, Intel Xeon).", "levels of the glass in the DFT code, once with HSE06 and twice with dielectric-dependent PBE0, 6 runs (117 atoms): 167 to 436 s each on 16 vCPUs (AMD EPYC, Intel Xeon).", "melt and quench of the insulator on the channel with PET-MAD, 10 runs (303 atoms): 709 to 1,813 s each on 16 vCPUs (AMD EPYC, Intel Xeon).", "r²SCAN relaxation of the stack in the DFT code, 10 runs (393 atoms): 286 to 1,005 s each on 16 vCPUs (AMD EPYC, Intel Xeon)."]}